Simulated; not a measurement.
{"formula": "ZnZr6N3", "space_group": "P2_1/m", "property": "electric field gradients and quadrupole couplings", "method": {"name": "r²SCAN", "program": "dft", "known_error": "In our tests on 74 crystals, 83 quadrupole couplings of various elements lay typically 10% from the measured ones, and within 25% four times in five, though small ones can be far off."}, "notes": ["The gradients are for atoms at rest. Vzz is the tensor's principal value of largest size. A coupling is the size of eQVzz/h, for the isotope's tabulated quadrupole moment Q (Stone, IAEA, INDC(NDS)-0833, 2021). A site's number counts its element's sites in the structure's order."], "caution": "Some of these results are doubtful; see the notes after them.", "values": {"sites": {"Zn": {"Vzz_1e21_V_per_m2": 5.71, "asymmetry": 0.45, "isotope": "67Zn", "quadrupole_coupling_size_MHz": 16.8, "highest_NQR_line_MHz": 4.88}, "Zr1": {"Vzz_1e21_V_per_m2": -6.0, "asymmetry": 0.82, "isotope": "91Zr", "quadrupole_coupling_size_MHz": 25.5, "highest_NQR_line_MHz": 6.96}, "Zr2": {"Vzz_1e21_V_per_m2": 11.2, "asymmetry": 0.21, "isotope": "91Zr", "quadrupole_coupling_size_MHz": 47.6, "highest_NQR_line_MHz": 14.2}, "Zr3": {"Vzz_1e21_V_per_m2": 5.98, "asymmetry": 0.27, "isotope": "91Zr", "quadrupole_coupling_size_MHz": 25.5, "highest_NQR_line_MHz": 7.53}, "Zr4": {"Vzz_1e21_V_per_m2": 1.19, "asymmetry": 0.35, "isotope": "91Zr", "quadrupole_coupling_size_MHz": 5.07, "highest_NQR_line_MHz": 1.49}, "Zr5": {"Vzz_1e21_V_per_m2": 6.21, "asymmetry": 0.44, "isotope": "91Zr", "quadrupole_coupling_size_MHz": 26.4, "highest_NQR_line_MHz": 7.66}, "Zr6": {"Vzz_1e21_V_per_m2": 4.62, "asymmetry": 0.29, "isotope": "91Zr", "quadrupole_coupling_size_MHz": 19.7, "highest_NQR_line_MHz": 5.81}, "N1": {"Vzz_1e21_V_per_m2": -1.13, "asymmetry": 0.97, "Vzz_axis": "along b", "isotope": "14N", "quadrupole_coupling_size_MHz": 0.559, "highest_NQR_line_MHz": 0.555}, "N2": {"Vzz_1e21_V_per_m2": 0.19, "asymmetry": 0.65, "Vzz_axis": "at 77° to its shortest bond (to Zr)", "isotope": "14N", "quadrupole_coupling_size_MHz": 0.094, "highest_NQR_line_MHz": 0.086}, "N3": {"Vzz_1e21_V_per_m2": 1.7, "asymmetry": 0.14, "Vzz_axis": "towards a neighbouring Zr", "isotope": "14N", "quadrupole_coupling_size_MHz": 0.842, "highest_NQR_line_MHz": 0.661}}}, "structure": {"cell": {"a": 10.066, "b": 3.251, "c": 10.3, "beta": 108.5}, "sites": [["Zn", "2e", 0.1132, 0.25, 0.365], ["Zr", "2e", 0.0432, 0.25, 0.8757], ["Zr", "2e", 0.2604, 0.25, 0.168], ["Zr", "2e", 0.4471, 0.25, 0.7328], ["Zr", "2e", 0.6398, 0.25, 0.5496], ["Zr", "2e", 0.6585, 0.25, 0.0553], ["Zr", "2e", 0.8446, 0.25, 0.3604], ["N", "2e", 0.2357, 0.25, 0.785], ["N", "2e", 0.4525, 0.25, 0.3572], ["N", "2e", 0.8564, 0.25, 0.976]], "relaxed_in": "r²SCAN", "starting_structure": "a calculated one from the Alexandria database"}, "ground_state": {"method": "r²SCAN", "program": "dft", "energy_above_hull_meV_per_atom": 75, "magnetic_order": "none"}, "notes_on_the_results": {"notes": ["By Löwdin's projections, N1's p orbital along the axis of Vzz holds 1.42 electrons, and the two across it 1.39 each on average; N2's p orbital along the axis of Vzz holds 1.39 electrons, and the two across it 1.39 each on average; N3's p orbital along the axis of Vzz holds 1.38 electrons, and the two across it 1.41 each on average. These counts move charge from anions to cations, so they compare only between sites with like neighbours, and to about 0.03 electron. In our tests an imbalance of under 0.2 electron followed the gradient poorly.", "At Zn, Zr1, Zr2, Zr3, Zr4, Zr5 and Zr6, a coarser mesh of k-points may change the gradient by up to a quarter, or by 0.04 × 10²¹ V/m² where it is small.", "Where the asymmetry is near 1, Vzz's sign and axis say little."]}, "run_times": {"this_property": ["r²SCAN single point with electric field gradients, 2 runs (20 atoms): 12 s (264 k-points) and 36 s (624 k-points) on 16 vCPUs (AMD EPYC).", "r²SCAN single point (20 atoms, 264 k-points): 28 s on 16 vCPUs (AMD EPYC).", "Together these used 20 vCPU-minutes."]}}